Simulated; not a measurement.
{"formula": "Rb3MnH8", "space_group": "P6_3mc", "property": "electric field gradients and quadrupole couplings", "method": {"name": "r²SCAN", "program": "dft", "known_error": "In our tests on 74 crystals, none a known magnet or with a U, 83 quadrupole couplings lay typically 10% from the measured ones, but small ones can be far off, and in four salts with nearly degenerate d orbitals Fe's Mössbauer splittings were mostly 1.6 to 3 times too large."}, "notes": ["The gradients are for atoms at rest. Vzz is the tensor's principal value of largest size. A coupling is the size of eQVzz/h, for the isotope's tabulated quadrupole moment Q (Stone, IAEA, INDC(NDS)-0833, 2021). A site's number counts its element's sites in the structure's order.", "The gradients are those of the magnetic state, whose order, uneven filling of the orbitals or slight distortion can give a site a gradient or an asymmetry that the structure's symmetry forbids. Where it makes a site's atoms differ, the largest is given. An NQR line leaves out the hyperfine field of that order, which would split it.", "Our tests had no ²H.", "The remaining notes are on the crystal's structure and ground state.", "r²SCAN can choose the wrong magnetic order, or give one to a crystal that really has none."], "caution": "The crystal's structure or ground state is in some doubt; see the notes after the results.", "values": {"sites": {"Rb": {"Vzz_1e21_V_per_m2": 1.33, "asymmetry": 0.69, "isotope": "87Rb", "quadrupole_coupling_size_MHz": 4.28, "highest_NQR_line_MHz": 2.31}, "Mn": {"Vzz_1e21_V_per_m2": -2.87, "asymmetry": 0.0, "Vzz_axis": "along c (towards a neighbouring H)", "isotope": "55Mn", "quadrupole_coupling_size_MHz": 22.9, "highest_NQR_line_MHz": 6.87}, "H1": {"Vzz_1e21_V_per_m2": -0.016, "asymmetry": 0.0, "isotope": "2H", "quadrupole_coupling_size_MHz": 0.0011, "highest_NQR_line_MHz": 0.0008}, "H2": {"Vzz_1e21_V_per_m2": 1.16, "asymmetry": 0.0, "isotope": "2H", "quadrupole_coupling_size_MHz": 0.08, "highest_NQR_line_MHz": 0.06}, "H3": {"Vzz_1e21_V_per_m2": 1.04, "asymmetry": 0.09, "isotope": "2H", "quadrupole_coupling_size_MHz": 0.072, "highest_NQR_line_MHz": 0.056}, "H4": {"Vzz_1e21_V_per_m2": 1.0, "asymmetry": 0.04, "isotope": "2H", "quadrupole_coupling_size_MHz": 0.069, "highest_NQR_line_MHz": 0.053}}}, "structure": {"cell": {"a": 8.127, "c": 6.593}, "sites": [["Rb", "6c", 0.1681, 0.8319, 0], ["Mn", "2b", "1/3", "2/3", 0.4916], ["H", "2a", 0, 0, 0.2498], ["H", "2b", "1/3", "2/3", 0.7284], ["H", "6c", 0.2239, 0.7761, 0.5545], ["H", "6c", 0.4185, 0.5815, 0.3308]], "relaxed_in": "r²SCAN", "starting_structure": "a calculated one from the Alexandria database"}, "ground_state": {"method": "r²SCAN", "program": "dft", "energy_above_hull_meV_per_atom": 35, "magnetic_order": "ferromagnetic"}, "notes_on_the_results": {"notes": ["By Löwdin's projections, Mn's d orbitals hold 5.69 electrons, and dxy + dx²−y² − (dxz + dyz)/2 − dz² is −0.17, with z along the axis of Vzz. These counts move charge from anions to cations, so they compare only between sites with like neighbours, and to about 0.03 electron. A positive imbalance makes Vzz more positive, but uneven p orbitals, which aren't counted, often outweigh it.", "The remaining notes are on the crystal's structure and ground state.", "Without a U, the gap in r²SCAN of a compound with moments on an open d shell can be several times too narrow."]}, "run_times": {"this_property": ["r²SCAN single point with electric field gradients (24 atoms, 6×6×6 k-mesh, spin-polarised): 43 s on 16 vCPUs (Intel Xeon).", "r²SCAN single point (24 atoms, 6×6×6 k-mesh, spin-polarised): 45 s on 16 vCPUs (Intel Xeon).", "Together these used 23 vCPU-minutes."]}}